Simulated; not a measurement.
{"formula": "TmMn2", "space_group": "P6_3/mmc", "property": "relaxed structure and formation energy", "method": {"name": "r²SCAN", "program": "our DFT code", "known_error": "On magnetic metals in our tests, it missed measured formation enthalpies by 0.08 eV per atom and volumes by 2% on average. Its competing phases and elements may have used any of our builds. Put on one zero, their energies agreed within 0.13 meV per atom in nine of ten, but about one magnetic run in fifty ended in another state."}, "notes": ["The hull is built from a list of measured and predicted phases of these elements, in the same method. Most of those were relaxed by a learned potential and then loosely by DFT, which in a few left the potential's cell as it was.", "The states at the Fermi level are averaged over about 0.1 eV.", "A label such as Mn1 counts that element's sites, in the structure's order.", "A real form can lie above another if it is made at high pressure or temperature. DFT can also misrank two forms, as r²SCAN puts rutile above anatase, and hcp Co above bcc.", "Tm is calculated as trivalent, with its 4f electrons held in the core, so their moment and levels are left out. Its PAW file is pslibrary's, regenerated with an added f projector that was set by agreement with VASP.", "Holding 4f in the core leaves false steps in formation energy from one lanthanide to the next. The energy above the hull mostly cancels these steps. A frozen 4f shell overstates the lanthanides' contraction.", "r²SCAN can give a metal moments that are too large, or that the real one lacks, and can choose the wrong order.", "r²SCAN's large moments on Mn made several metals' volumes over 5% too large in our tests."], "caution": "Some of these results are doubtful; see the notes after them.", "structure": {"cell": {"a": 5.459, "c": 8.935}, "sites": [["Tm", "4f", "1/3", "2/3", 0.0622], ["Mn", "2a", 0, 0, 0], ["Mn", "6h", 0.832, 0.664, 0.25]], "relaxed_in": "r²SCAN", "before_relaxation": {"source": "a calculated one from the Materials Project", "space_group": "P6_3/mmc", "cell": {"a": 5.608, "c": 8.724}, "sites": [["Tm", "4f", "1/3", "2/3", 0.0594], ["Mn", "2a", 0, 0, 0], ["Mn", "6h", 0.8274, 0.6548, 0.25]]}}, "values": {"formation_energy_eV_per_atom": -0.118, "energy_above_hull_meV_per_atom": 10, "band_gap_eV": 0.0, "states_at_fermi_level_per_eV_per_atom": 0.73, "unenhanced_sommerfeld_coefficient_mJ_per_K2_per_mol_of_atoms": 1.73, "density_g_per_cm3": 8.03, "volume_Å3_per_atom": 19.22, "magnetic_order_without_4f_moments": "antiferromagnetic", "kind_of_order_is_decided_in_this_method": true, "net_moment_without_4f_moments_μB_per_formula_unit": 0.0, "dimensions_of_bonding": 3, "is_polar": false, "nearest_neighbours_Å": {"Mn–Mn": 2.71, "Tm–Mn": 3.2}, "neighbours": {"Tm": "12 Mn at 3.20 Å and 4 Tm (3 at 3.34 and 1 at 3.36 Å)", "Mn1": "6 Mn at 2.74 Å and 6 Tm at 3.20 Å [icosahedron]", "Mn2": "6 Mn (2 at 2.71, 2 at 2.74 and 2 at 2.75 Å) and 6 Tm at 3.20 Å [icosahedron]"}, "lowest_mixture_of_other_formulas": [{"formula": "TmMn5", "space_group": "Amm2", "share_of_atoms": 0.8, "formation_energy_eV_per_atom": -0.068, "structure_is_by_analogy": true}, {"formula": "Tm", "space_group": "P6_3/mmc", "share_of_atoms": 0.2, "formation_energy_eV_per_atom": -0.025, "lies_below_the_elements_reference": true, "has_5d_moments_that_the_reference_lacks": true, "structure_is_from": "the Materials Project"}], "energy_above_that_mixture_meV_per_atom": -59}, "measured": ["Measured at an unlisted temperature: a = 5.241 Å and c = 8.565 Å (Wernick and Haszko, Journal of Physics and Chemistry of Solids 18, 207, 1961; COD 1523074). The relaxed volume is 13.2% larger. In the measured cell, the relaxed fractional coordinates put every atom within 0.01 Å of its measured place."], "notes_on_the_results": {"notes": ["DFT reaches this structure both by itself and after a learned potential has taken the relaxation's first steps. No distortion of lower symmetry was looked for, except any that an order of spins or orbitals brings, so the crystal may be unstable against one.", "The formation energy is relative to hcp Tm (taken without spin, though weak 5d moments would lower that metal by about 25 meV per atom in r²SCAN with 4f frozen) and antiferromagnetic δ-Mn (lower in r²SCAN than its usual form).", "The crystal lies 10 meV per atom above another structure of this formula, one built by analogy with a form of TmFe₂, in space group Fd-3m. That structure has a formation energy of −0.128 eV per atom and 19.1 Å³ per atom, and is listed with 6 atoms in its primitive cell. On its own mesh of k-points, that structure's gap is zero in r²SCAN.", "The relaxed crystal is itself among the listed phases, one from the Materials Project, and the Materials Project or the COD lists a sample in its space group.", "A non-collinear magnetic order, of which none was calculated, is likely to be lower.", "In its magnetic order, a distortion strains the crystal by up to 0.5% and shifts atoms by up to 0.10 Å, which is averaged out in the structure that is given."]}, "run_times": {"relaxation_and_ground_state": ["The learned potential PET-OMat, first guess at the structure, which DFT may not use (12 atoms): 10 s on 4 vCPUs (AMD EPYC).", "Our DFT code, r²SCAN single point, 3 runs (12 atoms, spin-polarised): from 21 s (48 k-points) to 38 s (245 k-points, light settings) on 4 vCPUs (AMD EPYC), summing to 83 s.", "Our DFT code, r²SCAN relaxation, 8 runs (spin-polarised): from 5 s (12 atoms, 75 k-points, 2 steps) to 67 s (24 atoms, 90 k-points, 7 steps) on 16 vCPUs, summing to 5.1 min.", "Our DFT code, r²SCAN single point, 4 runs (12 atoms, spin-polarised, light settings): from 19 s to 27 s (both of those: 245 k-points) on 4 vCPUs (AMD EPYC), summing to 92 s.", "Our DFT code, r²SCAN single point, 29 runs (spin-polarised): from 9 s (12 atoms, 245 k-points, light settings) to 1.8 min (24 atoms, 300 k-points) on 16 vCPUs, summing to 13 min.", "Our DFT code, r²SCAN single point with band energies (24 atoms, 300 k-points, bands at 120 k-points, spin-polarised): 3.4 min on 16 vCPUs (AMD EPYC).", "Together these used 6.0 vCPU-hours."]}}